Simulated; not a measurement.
{"material": "amorphous Si₀.₆Sr₀.₄O₁.₆ on GaN", "family": "amorphous insulators on GaN and silicon carbide", "design": {"channel": "GaN", "host": "Si", "guest": "Sr", "share": 0.4, "nitrogen": 0}, "what": "one periodic stack of amorphous Si₀.₆Sr₀.₄O₁.₆ and GaN(0001), with two interfaces", "formula": "Ga120Sr18H18N120O81Si27", "method": "Quenched from the melt with the learned potential PET-MAD, and partly relaxed in r²SCAN with the channel's inner planes held. The barriers use this stack's line-up, HSE06 edges for the channel, and dielectric-dependent PBE0 edges for the vibrating glass. The channel is two mirrored halves, whose backs are capped with hydrogen and face each other across a gap.", "check_against_measurements": {"summary": "Barriers for holes were compared with 18 photoemission values from three groups, mostly of simple oxides on GaN. A change of insulator within one group's values was 0.63 eV off, against 1.03 eV for predicting no change, but among the metal oxides alone it was hardly better than predicting no change. Barriers for electrons failed the same check (1.6 eV off, no better than no change), and oxynitrides, the interface's own dipole and the other properties are unchecked.", "properties": {"barrier for holes": {"bar": "missed, with an error in a change of 0.63 eV, where 0.5 was allowed and predicting no change gives 1.03", "least_change_taken_as_resolved": "0.65 eV"}}, "failed": {"barrier for electrons": "an error in a change of 1.63 eV, against a bar of 0.50 and 1.60 for predicting no change"}}, "known_limit": "Against 12 measured cases on GaN and SiC, ten of this method's conduction edges were within about 0.8 eV, as often high as low. MgO's was about 3 eV too low, and that of an oxide of Al and Ti 1.5 eV too high. So a change in the barrier for electrons between insulators was no better than predicting none.", "caveats": ["By our own rule, a cell is partly crystallised if its cations' strongest Bragg peak is over half a perfect crystal's. Glassy ones have 0.15 to 0.4 of it, and some lie between.", "The hybrid's gaps of these glasses can miss those of real films by about 2 eV either way. Silica's is 9.9 eV against a measured 8.9 (Afanas'ev and Stesmans, 2000), and MgO's barriers on GaN are 2.3 eV for holes and 0.1 for electrons, against a measured 1.2 and 2.8 (Supardan and colleagues, 2019)."], "against_photoemission": "This very pair wasn't compared. In the check's SiO₂ on GaN, the barrier for holes is within 0.1 eV of the median of 2 series of measurements (whose values span 1.2 eV). This design may miss by another amount.", "quench_ps": 13.8, "partly_crystallised": false, "strongest_bragg_peak_of_the_cations": 0.199, "barriers_ev": {"electrons": 3.183, "holes": 1.379}, "r2scan_gap_at_one_k_point_ev": 1.05, "largest_force_left_ev_angstrom": 0.121, "structure_from_learned_potential": {"lattice_angstrom": [[9.567, 5.524, 0.0], [-9.567, 5.524, 0.0], [0.0, 0.0, 49.798]], "sites_fractional": [["Ga", 0.0056, 0.5065, 0.5634], ["Ga", 0.1687, 0.8384, 0.5659], ["Ga", 0.9878, 0.9926, 0.567], ["Ga", 0.1666, 0.3329, 0.5631], ["Ga", 0.3323, 0.6634, 0.5633], ["Ga", 0.329, 0.1699, 0.5632], ["Ga", 0.5008, 0.5012, 0.5609], ["Ga", 0.6667, 0.8369, 0.5655], ["Ga", 0.499, 0.0005, 0.5565], ["Ga", 0.6621, 0.3311, 0.5626], ["Ga", 0.8335, 0.6613, 0.5652], ["Ga", 0.8343, 0.1722, 0.5645], ["N", 0.1727, 0.6753, 0.5506], ["N", 0.3332, 0.0033, 0.5503], ["N", 0.1556, 0.1606, 0.5511], ["N", 0.3322, 0.4994, 0.549], ["N", 0.4984, 0.8319, 0.5509], ["N", 0.4976, 0.3324, 0.5497], ["N", 0.671, 0.6708, 0.5515], ["N", 0.8305, 0.0042, 0.5512], ["N", 0.6667, 0.1662, 0.5496], ["N", 0.8323, 0.4958, 0.5504], ["N", 0.9988, 0.8316, 0.5524], ["N", 0.002, 0.3376, 0.551], ["Ga", 0.1677, 0.6684, 0.5116], ["Ga", 0.3311, 0.0, 0.5107], ["Ga", 0.1638, 0.1653, 0.5119], ["Ga", 0.3325, 0.4995, 0.5106], ["Ga", 0.5001, 0.8311, 0.5109], ["Ga", 0.4995, 0.3327, 0.5109], ["Ga", 0.6685, 0.668, 0.5119], ["Ga", 0.8337, 0.0009, 0.5122], ["Ga", 0.6689, 0.1682, 0.5104], ["Ga", 0.8337, 0.5, 0.5115], ["Ga", 0.9998, 0.8335, 0.5126], ["Ga", 0.0006, 0.3342, 0.5117], ["N", 0.0, 0.5, 0.4984], ["N", 0.1667, 0.8333, 0.4984], ["N", 0.0, 0.0, 0.4984], ["N", 0.1667, 0.3333, 0.4984], ["N", 0.3333, 0.6667, 0.4984], ["N", 0.3333, 0.1667, 0.4984], ["N", 0.5, 0.5, 0.4984], ["N", 0.6667, 0.8333, 0.4984], ["N", 0.5, 0.0, 0.4984], ["N", 0.6667, 0.3333, 0.4984], ["N", 0.8333, 0.6667, 0.4984], ["N", 0.8333, 0.1667, 0.4984], ["Ga", 0.0, 0.5, 0.4591], ["Ga", 0.1667, 0.8333, 0.4591], ["Ga", 0.0, 0.0, 0.4591], ["Ga", 0.1667, 0.3333, 0.4591], ["Ga", 0.3333, 0.6667, 0.4591], ["Ga", 0.3333, 0.1667, 0.4591], ["Ga", 0.5, 0.5, 0.4591], ["Ga", 0.6667, 0.8333, 0.4591], ["Ga", 0.5, 0.0, 0.4591], ["Ga", 0.6667, 0.3333, 0.4591], ["Ga", 0.8333, 0.6667, 0.4591], ["Ga", 0.8333, 0.1667, 0.4591], ["N", 0.1667, 0.6667, 0.4463], ["N", 0.3333, 1.0, 0.4463], ["N", 0.1667, 0.1667, 0.4463], ["N", 0.3333, 0.5, 0.4463], ["N", 0.5, 0.8333, 0.4463], ["N", 0.5, 0.3333, 0.4463], ["N", 0.6667, 0.6667, 0.4463], ["N", 0.8333, 1.0, 0.4463], ["N", 0.6667, 0.1667, 0.4463], ["N", 0.8333, 0.5, 0.4463], ["N", 0.0, 0.8333, 0.4463], ["N", 1.0, 0.3333, 0.4463], ["Ga", 0.1667, 0.6667, 0.407], ["Ga", 0.3333, 1.0, 0.407], ["Ga", 0.1667, 0.1667, 0.407], ["Ga", 0.3333, 0.5, 0.407], ["Ga", 0.5, 0.8333, 0.407], ["Ga", 0.5, 0.3333, 0.407], ["Ga", 0.6667, 0.6667, 0.407], ["Ga", 0.8333, 1.0, 0.407], ["Ga", 0.6667, 0.1667, 0.407], ["Ga", 0.8333, 0.5, 0.407], ["Ga", 0.0, 0.8333, 0.407], ["Ga", 1.0, 0.3333, 0.407], ["N", 0.0, 0.5, 0.3941], ["N", 0.1667, 0.8333, 0.3941], ["N", 0.0, 0.0, 0.3941], ["N", 0.1667, 0.3333, 0.3941], ["N", 0.3333, 0.6667, 0.3941], ["N", 0.3333, 0.1667, 0.3941], ["N", 0.5, 0.5, 0.3941], ["N", 0.6667, 0.8333, 0.3941], ["N", 0.5, 0.0, 0.3941], ["N", 0.6667, 0.3333, 0.3941], ["N", 0.8333, 0.6667, 0.3941], ["N", 0.8333, 0.1667, 0.3941], ["Ga", 0.0, 0.5, 0.3548], ["Ga", 0.1667, 0.8333, 0.3548], ["Ga", 0.0, 0.0, 0.3548], ["Ga", 0.1667, 0.3333, 0.3548], ["Ga", 0.3333, 0.6667, 0.3548], ["Ga", 0.3333, 0.1667, 0.3548], ["Ga", 0.5, 0.5, 0.3548], ["Ga", 0.6667, 0.8333, 0.3548], ["Ga", 0.5, 0.0, 0.3548], ["Ga", 0.6667, 0.3333, 0.3548], ["Ga", 0.8333, 0.6667, 0.3548], ["Ga", 0.8333, 0.1667, 0.3548], ["N", 0.1667, 0.6667, 0.342], ["N", 0.3333, 1.0, 0.342], ["N", 0.1667, 0.1667, 0.342], ["N", 0.3333, 0.5, 0.342], ["N", 0.5, 0.8333, 0.342], ["N", 0.5, 0.3333, 0.342], ["N", 0.6667, 0.6667, 0.342], ["N", 0.8333, 1.0, 0.342], ["N", 0.6667, 0.1667, 0.342], ["N", 0.8333, 0.5, 0.342], ["N", 0.0, 0.8333, 0.342], ["N", 1.0, 0.3333, 0.342], ["H", 0.3333, 1.0, 0.3215], ["H", 0.1667, 0.1667, 0.3215], ["H", 0.3333, 0.5, 0.3215], ["H", 0.5, 0.8333, 0.3215], ["H", 0.6667, 0.6667, 0.3215], ["H", 0.6667, 0.1667, 0.3215], ["H", 0.8333, 0.5, 0.3215], ["H", 0.0, 0.8333, 0.3215], ["H", 1.0, 0.3333, 0.3215], ["Ga", 0.9834, 0.4784, 0.9997], ["Ga", 0.1617, 0.8364, 0.0006], ["Ga", 0.9962, 0.0079, 0.0002], ["Ga", 0.1699, 0.335, 0.0031], ["Ga", 0.3279, 0.6643, 1.0], ["Ga", 0.3289, 0.1661, 0.0003], ["Ga", 0.4981, 0.5009, 0.0001], ["Ga", 0.6681, 0.8323, 0.9991], ["Ga", 0.4988, 0.9931, 0.0031], ["Ga", 0.6581, 0.3187, 0.9973], ["Ga", 0.8359, 0.6608, 0.0008], ["Ga", 0.84, 0.1878, 0.0007], ["N", 0.1548, 0.6626, 0.0101], ["N", 0.3295, 0.9975, 0.0129], ["N", 0.164, 0.165, 0.0139], ["N", 0.3356, 0.5032, 0.0144], ["N", 0.4985, 0.8248, 0.0131], ["N", 0.4982, 0.3321, 0.0115], ["N", 0.6697, 0.6653, 0.0121], ["N", 0.8284, 0.0075, 0.0119], ["N", 0.6634, 0.163, 0.0138], ["N", 0.8223, 0.4885, 0.0128], ["N", 0.9965, 0.838, 0.0122], ["N", 0.0091, 0.335, 0.0165], ["Ga", 0.1647, 0.6653, 0.0513], ["Ga", 0.3326, 0.0001, 0.0524], ["Ga", 0.1662, 0.1664, 0.0527], ["Ga", 0.3339, 0.5005, 0.0528], ["Ga", 0.5002, 0.8313, 0.0523], ["Ga", 0.5008, 0.3336, 0.0514], ["Ga", 0.6668, 0.6663, 0.0518], ["Ga", 0.8323, 0.0015, 0.0516], ["Ga", 0.6672, 0.1675, 0.0525], ["Ga", 0.8313, 0.4975, 0.0518], ["Ga", 0.9994, 0.8342, 0.0521], ["Ga", 0.001, 0.3334, 0.054], ["N", 0.0, 0.5, 0.065], ["N", 0.1667, 0.8333, 0.065], ["N", 0.0, 0.0, 0.065], ["N", 0.1667, 0.3333, 0.065], ["N", 0.3333, 0.6667, 0.065], ["N", 0.3333, 0.1667, 0.065], ["N", 0.5, 0.5, 0.065], ["N", 0.6667, 0.8333, 0.065], ["N", 0.5, 0.0, 0.065], ["N", 0.6667, 0.3333, 0.065], ["N", 0.8333, 0.6667, 0.065], ["N", 0.8333, 0.1667, 0.065], ["Ga", 0.0, 0.5, 0.1043], ["Ga", 0.1667, 0.8333, 0.1043], ["Ga", 0.0, 0.0, 0.1043], ["Ga", 0.1667, 0.3333, 0.1043], ["Ga", 0.3333, 0.6667, 0.1043], ["Ga", 0.3333, 0.1667, 0.1043], ["Ga", 0.5, 0.5, 0.1043], ["Ga", 0.6667, 0.8333, 0.1043], ["Ga", 0.5, 0.0, 0.1043], ["Ga", 0.6667, 0.3333, 0.1043], ["Ga", 0.8333, 0.6667, 0.1043], ["Ga", 0.8333, 0.1667, 0.1043], ["N", 0.1667, 0.6667, 0.1172], ["N", 0.3333, 1.0, 0.1172], ["N", 0.1667, 0.1667, 0.1172], ["N", 0.3333, 0.5, 0.1172], ["N", 0.5, 0.8333, 0.1172], ["N", 0.5, 0.3333, 0.1172], ["N", 0.6667, 0.6667, 0.1172], ["N", 0.8333, 1.0, 0.1172], ["N", 0.6667, 0.1667, 0.1172], ["N", 0.8333, 0.5, 0.1172], ["N", 0.0, 0.8333, 0.1172], ["N", 1.0, 0.3333, 0.1172], ["Ga", 0.1667, 0.6667, 0.1565], ["Ga", 0.3333, 1.0, 0.1565], ["Ga", 0.1667, 0.1667, 0.1565], ["Ga", 0.3333, 0.5, 0.1565], ["Ga", 0.5, 0.8333, 0.1565], ["Ga", 0.5, 0.3333, 0.1565], ["Ga", 0.6667, 0.6667, 0.1565], ["Ga", 0.8333, 1.0, 0.1565], ["Ga", 0.6667, 0.1667, 0.1565], ["Ga", 0.8333, 0.5, 0.1565], ["Ga", 0.0, 0.8333, 0.1565], ["Ga", 1.0, 0.3333, 0.1565], ["N", 0.0, 0.5, 0.1693], ["N", 0.1667, 0.8333, 0.1693], ["N", 0.0, 0.0, 0.1693], ["N", 0.1667, 0.3333, 0.1693], ["N", 0.3333, 0.6667, 0.1693], ["N", 0.3333, 0.1667, 0.1693], ["N", 0.5, 0.5, 0.1693], ["N", 0.6667, 0.8333, 0.1693], ["N", 0.5, 0.0, 0.1693], ["N", 0.6667, 0.3333, 0.1693], ["N", 0.8333, 0.6667, 0.1693], ["N", 0.8333, 0.1667, 0.1693], ["Ga", 0.0, 0.5, 0.2086], ["Ga", 0.1667, 0.8333, 0.2086], ["Ga", 0.0, 0.0, 0.2086], ["Ga", 0.1667, 0.3333, 0.2086], ["Ga", 0.3333, 0.6667, 0.2086], ["Ga", 0.3333, 0.1667, 0.2086], ["Ga", 0.5, 0.5, 0.2086], ["Ga", 0.6667, 0.8333, 0.2086], ["Ga", 0.5, 0.0, 0.2086], ["Ga", 0.6667, 0.3333, 0.2086], ["Ga", 0.8333, 0.6667, 0.2086], ["Ga", 0.8333, 0.1667, 0.2086], ["N", 0.1667, 0.6667, 0.2215], ["N", 0.3333, 1.0, 0.2215], ["N", 0.1667, 0.1667, 0.2215], ["N", 0.3333, 0.5, 0.2215], ["N", 0.5, 0.8333, 0.2215], ["N", 0.5, 0.3333, 0.2215], ["N", 0.6667, 0.6667, 0.2215], ["N", 0.8333, 1.0, 0.2215], ["N", 0.6667, 0.1667, 0.2215], ["N", 0.8333, 0.5, 0.2215], ["N", 0.0, 0.8333, 0.2215], ["N", 1.0, 0.3333, 0.2215], ["H", 0.3333, 1.0, 0.242], ["H", 0.1667, 0.1667, 0.242], ["H", 0.3333, 0.5, 0.242], ["H", 0.5, 0.8333, 0.242], ["H", 0.6667, 0.6667, 0.242], ["H", 0.6667, 0.1667, 0.242], ["H", 0.8333, 0.5, 0.242], ["H", 0.0, 0.8333, 0.242], ["H", 1.0, 0.3333, 0.242], ["Si", 0.3175, 0.4975, 0.9539], ["Si", 0.7246, 0.1798, 0.8601], ["O", 0.3873, 0.832, 0.7749], ["O", 0.3719, 0.4886, 0.6412], ["O", 0.037, 0.6788, 0.9211], ["O", 0.5065, 0.1281, 0.6819], ["O", 0.1361, 0.6217, 0.7686], ["O", 0.9284, 0.36, 0.7631], ["O", 0.6025, 0.2537, 0.9609], ["O", 0.7534, 0.5225, 0.8536], ["Si", 0.3755, 0.1463, 0.731], ["Si", 0.5331, 0.0989, 0.9468], ["O", 0.1693, 0.8589, 0.7926], ["Sr", 0.2781, 0.2017, 0.8735], ["O", 0.3562, 0.4449, 0.7656], ["O", 0.7608, 0.2725, 0.7044], ["Sr", 0.2481, 0.6686, 0.9058], ["O", 0.8948, 0.8121, 0.9302], ["O", 0.6626, 0.1579, 0.6409], ["O", 0.7329, 0.5137, 0.904], ["O", 0.0709, 0.5101, 0.7212], ["Si", 0.1739, 0.2091, 0.7035], ["O", 0.184, 0.3576, 0.9663], ["O", 0.7398, 0.4955, 0.8013], ["O", 0.891, 0.5699, 0.7487], ["O", 0.2916, 0.159, 0.5984], ["O", 0.6685, 0.2745, 0.8765], ["Sr", 0.608, 0.8414, 0.6832], ["O", 0.2573, 0.1226, 0.7091], ["O", 0.8128, 0.9939, 0.9212], ["O", 0.9714, 0.0275, 0.9632], ["Si", 0.004, 0.5109, 0.7493], ["O", 0.0073, 0.6747, 0.6438], ["O", 0.3774, 0.0066, 0.7388], ["O", 0.4876, 0.8467, 0.7269], ["O", 0.6332, 0.2884, 0.5984], ["O", 0.8266, 0.6122, 0.601], ["Si", 0.6639, 0.9795, 0.9087], ["O", 0.1482, 0.0308, 0.6414], ["O", 0.1441, 0.5055, 0.856], ["Sr", 0.0167, 0.9416, 0.7919], ["Sr", 0.9358, 0.4901, 0.6805], ["O", 0.3906, 0.0543, 0.9292], ["O", 0.1551, 0.2601, 0.7341], ["O", 0.1052, 0.2601, 0.8756], ["O", 0.8394, 0.22, 0.6003], ["Sr", 0.8326, 0.4008, 0.9304], ["O", 0.1331, 0.1942, 0.7867], ["O", 0.2899, 0.1556, 0.9646], ["Si", 0.8364, 0.5946, 0.8247], ["O", 0.8185, 0.9935, 0.6462], ["O", 0.2728, 0.347, 0.6855], ["O", 0.8821, 0.3314, 0.9736], ["Si", 0.2886, 0.4851, 0.6696], ["O", 0.4662, 0.8985, 0.6572], ["O", 0.6571, 0.1197, 0.8317], ["Sr", 0.5691, 0.6004, 0.9173], ["O", 0.9454, 0.8432, 0.7464], ["Sr", 0.6024, 0.9174, 0.801], ["Si", 0.6236, 0.2768, 0.6954], ["Si", 0.2275, 0.7582, 0.7877], ["O", 0.4991, 0.3882, 0.8783], ["O", 0.9005, 0.6434, 0.9667], ["Si", 0.3423, 0.4927, 0.6091], ["O", 0.9276, 0.9547, 0.6023], ["O", 0.6203, 0.0592, 0.7639], ["O", 0.3122, 0.4871, 0.9216], ["Si", 0.8814, 0.6889, 0.731], ["Sr", 0.2522, 0.7288, 0.635], ["O", 0.7763, 0.9232, 0.7221], ["Sr", 0.8173, 0.3192, 0.8027], ["Sr", 0.043, 0.1894, 0.6382], ["O", 0.7042, 0.8162, 0.9628], ["O", 0.4773, 0.4896, 0.5972], ["O", 0.3954, 0.0588, 0.6327], ["O", 0.0096, 0.3973, 0.9022], ["O", 0.4911, 0.9729, 0.9673], ["Si", 0.8424, 0.9122, 0.9455], ["Si", 0.2503, 0.0315, 0.6189], ["O", 0.3425, 0.6355, 0.6001], ["Sr", 0.876, 0.1765, 0.7282], ["Si", 0.1308, 0.6333, 0.841], ["Si", 0.7414, 0.2651, 0.6167], ["O", 0.7093, 0.0549, 0.8796], ["O", 0.0261, 0.1228, 0.6897], ["Si", 0.2471, 0.0463, 0.9406], ["O", 0.3904, 0.6184, 0.687], ["O", 0.0437, 0.568, 0.5984], ["Si", 0.9944, 0.7522, 0.9435], ["O", 0.4676, 0.5121, 0.9635], ["O", 0.8925, 0.2859, 0.8543], ["Sr", 0.619, 0.4936, 0.6366], ["O", 0.1412, 0.8855, 0.9569], ["O", 0.1929, 0.3598, 0.6001], ["O", 0.5329, 0.2742, 0.7234], ["O", 0.2467, 0.6957, 0.8172], ["Si", 0.039, 0.3599, 0.8721], ["O", 0.1719, 0.0714, 0.9155], ["O", 0.7169, 0.6628, 0.7368], ["O", 0.1436, 0.4716, 0.66], ["Sr", 0.963, 0.8704, 0.6686], ["Si", 0.506, 0.0565, 0.6533], ["Sr", 0.9434, 0.7328, 0.8794], ["Si", 0.6566, 0.4192, 0.8774], ["Si", 0.4787, 0.9461, 0.7486], ["O", 0.6634, 0.4125, 0.6782], ["Si", 0.9331, 0.5796, 0.618], ["O", 0.3427, 0.2086, 0.7583], ["O", 0.9721, 0.5636, 0.8277], ["O", 0.6549, 0.8532, 0.6013], ["Sr", 0.0687, 0.2276, 0.9257], ["Sr", 0.581, 0.4466, 0.7623], ["O", 0.5424, 0.8209, 0.9085], ["Si", 0.7822, 0.8828, 0.622], ["O", 0.3087, 0.6346, 0.9633], ["O", 0.6495, 0.0997, 0.9263], ["O", 0.1526, 0.7381, 0.8654], ["O", 0.8928, 0.7567, 0.8297], ["Si", 0.7854, 0.8344, 0.7459], ["O", 0.7561, 0.8615, 0.7762], ["O", 0.1997, 0.8821, 0.6021], ["O", 0.8365, 0.4192, 0.6312], ["Si", 0.2403, 0.2804, 0.7634], ["O", 0.7446, 0.7433, 0.6396], ["O", 0.9287, 0.6952, 0.7012], ["Sr", 0.3173, 0.5999, 0.7334]]}, "structure_after_r2scan": {"lattice_angstrom": [[9.567, 5.524, 0.0], [-9.567, 5.524, 0.0], [0.0, 0.0, 49.798]], "sites_fractional": [["Ga", 0.0076, 0.5075, 0.5634], ["Ga", 0.1699, 0.8401, 0.5651], ["Ga", 0.9889, 0.9931, 0.5666], ["Ga", 0.1704, 0.3353, 0.5639], ["Ga", 0.3337, 0.6653, 0.5629], ["Ga", 0.3342, 0.1712, 0.5632], ["Ga", 0.5034, 0.5031, 0.5611], ["Ga", 0.6693, 0.8391, 0.5656], ["Ga", 0.5012, 0.0018, 0.5567], ["Ga", 0.6649, 0.3333, 0.5626], ["Ga", 0.836, 0.6626, 0.5654], ["Ga", 0.8367, 0.1741, 0.5644], ["N", 0.1738, 0.6763, 0.5504], ["N", 0.3354, 0.0042, 0.5498], ["N", 0.16, 0.1623, 0.552], ["N", 0.3344, 0.5008, 0.5491], ["N", 0.5008, 0.8333, 0.5508], ["N", 0.5008, 0.3352, 0.5496], ["N", 0.6737, 0.6728, 0.5517], ["N", 0.8325, 0.0061, 0.551], ["N", 0.6688, 0.1679, 0.5497], ["N", 0.8352, 0.4979, 0.5503], ["N", 0.9997, 0.8326, 0.552], ["N", 0.0057, 0.3391, 0.5511], ["Ga", 0.1677, 0.6685, 0.5116], ["Ga", 0.3316, 0.0001, 0.5107], ["Ga", 0.1643, 0.1655, 0.5124], ["Ga", 0.3327, 0.4994, 0.5108], ["Ga", 0.5004, 0.8315, 0.511], ["Ga", 0.5, 0.3333, 0.511], ["Ga", 0.669, 0.6684, 0.5121], ["Ga", 0.8338, 0.0012, 0.5121], ["Ga", 0.669, 0.1684, 0.5105], ["Ga", 0.8341, 0.5004, 0.5115], ["Ga", 0.9996, 0.8333, 0.5125], ["Ga", 0.0013, 0.3345, 0.5119], ["N", 0.0, 0.5, 0.4984], ["N", 0.1667, 0.8333, 0.4984], ["N", 0.0, 0.0, 0.4984], ["N", 0.1667, 0.3333, 0.4984], ["N", 0.3333, 0.6667, 0.4984], ["N", 0.3333, 0.1667, 0.4984], ["N", 0.5, 0.5, 0.4984], ["N", 0.6667, 0.8333, 0.4984], ["N", 0.5, 0.0, 0.4984], ["N", 0.6667, 0.3333, 0.4984], ["N", 0.8333, 0.6667, 0.4984], ["N", 0.8333, 0.1667, 0.4984], ["Ga", 0.0, 0.5, 0.4591], ["Ga", 0.1667, 0.8333, 0.4591], ["Ga", 0.0, 0.0, 0.4591], ["Ga", 0.1667, 0.3333, 0.4591], ["Ga", 0.3333, 0.6667, 0.4591], ["Ga", 0.3333, 0.1667, 0.4591], ["Ga", 0.5, 0.5, 0.4591], ["Ga", 0.6667, 0.8333, 0.4591], ["Ga", 0.5, 0.0, 0.4591], ["Ga", 0.6667, 0.3333, 0.4591], ["Ga", 0.8333, 0.6667, 0.4591], ["Ga", 0.8333, 0.1667, 0.4591], ["N", 0.1667, 0.6667, 0.4463], ["N", 0.3333, 1.0, 0.4463], ["N", 0.1667, 0.1667, 0.4463], ["N", 0.3333, 0.5, 0.4463], ["N", 0.5, 0.8333, 0.4463], ["N", 0.5, 0.3333, 0.4463], ["N", 0.6667, 0.6667, 0.4463], ["N", 0.8333, 1.0, 0.4463], ["N", 0.6667, 0.1667, 0.4463], ["N", 0.8333, 0.5, 0.4463], ["N", 0.0, 0.8333, 0.4463], ["N", 1.0, 0.3333, 0.4463], ["Ga", 0.1667, 0.6667, 0.407], ["Ga", 0.3333, 1.0, 0.407], ["Ga", 0.1667, 0.1667, 0.407], ["Ga", 0.3333, 0.5, 0.407], ["Ga", 0.5, 0.8333, 0.407], ["Ga", 0.5, 0.3333, 0.407], ["Ga", 0.6667, 0.6667, 0.407], ["Ga", 0.8333, 1.0, 0.407], ["Ga", 0.6667, 0.1667, 0.407], ["Ga", 0.8333, 0.5, 0.407], ["Ga", 0.0, 0.8333, 0.407], ["Ga", 1.0, 0.3333, 0.407], ["N", 0.0, 0.5, 0.3941], ["N", 0.1667, 0.8333, 0.3941], ["N", 0.0, 0.0, 0.3941], ["N", 0.1667, 0.3333, 0.3941], ["N", 0.3333, 0.6667, 0.3941], ["N", 0.3333, 0.1667, 0.3941], ["N", 0.5, 0.5, 0.3941], ["N", 0.6667, 0.8333, 0.3941], ["N", 0.5, 0.0, 0.3941], ["N", 0.6667, 0.3333, 0.3941], ["N", 0.8333, 0.6667, 0.3941], ["N", 0.8333, 0.1667, 0.3941], ["Ga", 0.0, 0.5, 0.3548], ["Ga", 0.1667, 0.8333, 0.3548], ["Ga", 0.0, 0.0, 0.3548], ["Ga", 0.1667, 0.3333, 0.3548], ["Ga", 0.3333, 0.6667, 0.3548], ["Ga", 0.3333, 0.1667, 0.3548], ["Ga", 0.5, 0.5, 0.3548], ["Ga", 0.6667, 0.8333, 0.3548], ["Ga", 0.5, 0.0, 0.3548], ["Ga", 0.6667, 0.3333, 0.3548], ["Ga", 0.8333, 0.6667, 0.3548], ["Ga", 0.8333, 0.1667, 0.3548], ["N", 0.1667, 0.6667, 0.342], ["N", 0.3333, 1.0, 0.342], ["N", 0.1667, 0.1667, 0.342], ["N", 0.3333, 0.5, 0.342], ["N", 0.5, 0.8333, 0.342], ["N", 0.5, 0.3333, 0.342], ["N", 0.6667, 0.6667, 0.342], ["N", 0.8333, 1.0, 0.342], ["N", 0.6667, 0.1667, 0.342], ["N", 0.8333, 0.5, 0.342], ["N", 0.0, 0.8333, 0.342], ["N", 1.0, 0.3333, 0.342], ["H", 0.3333, 1.0, 0.3215], ["H", 0.1667, 0.1667, 0.3215], ["H", 0.3333, 0.5, 0.3215], ["H", 0.5, 0.8333, 0.3215], ["H", 0.6667, 0.6667, 0.3215], ["H", 0.6667, 0.1667, 0.3215], ["H", 0.8333, 0.5, 0.3215], ["H", 0.0, 0.8333, 0.3215], ["H", 1.0, 0.3333, 0.3215], ["Ga", 0.9836, 0.478, 0.9994], ["Ga", 0.1626, 0.8354, 0.9999], ["Ga", 0.9973, 0.0068, 1.0], ["Ga", 0.1702, 0.3342, 0.0026], ["Ga", 0.329, 0.6633, 0.9995], ["Ga", 0.3297, 0.165, 0.9995], ["Ga", 0.4994, 0.5, 0.0], ["Ga", 0.6696, 0.8313, 0.9987], ["Ga", 0.5004, 0.9921, 0.0029], ["Ga", 0.6597, 0.3173, 0.9967], ["Ga", 0.8371, 0.66, 0.0008], ["Ga", 0.8406, 0.187, 0.0004], ["N", 0.1561, 0.6619, 0.0099], ["N", 0.3309, 0.9968, 0.0125], ["N", 0.1656, 0.1646, 0.0135], ["N", 0.3362, 0.5021, 0.0142], ["N", 0.4996, 0.8233, 0.013], ["N", 0.4992, 0.3307, 0.0111], ["N", 0.6707, 0.6647, 0.012], ["N", 0.8297, 0.0068, 0.0116], ["N", 0.6645, 0.1626, 0.0138], ["N", 0.8228, 0.4875, 0.0128], ["N", 0.998, 0.8372, 0.0121], ["N", 0.0097, 0.3344, 0.0163], ["Ga", 0.1647, 0.6653, 0.0511], ["Ga", 0.3326, 1.0, 0.0521], ["Ga", 0.1664, 0.1665, 0.0524], ["Ga", 0.3338, 0.5005, 0.0526], ["Ga", 0.5003, 0.831, 0.0521], ["Ga", 0.5008, 0.3333, 0.0511], ["Ga", 0.6669, 0.6662, 0.0517], ["Ga", 0.8324, 0.0015, 0.0514], ["Ga", 0.6673, 0.1676, 0.0524], ["Ga", 0.8312, 0.4972, 0.0518], ["Ga", 0.9997, 0.8343, 0.052], ["Ga", 0.0012, 0.3334, 0.0538], ["N", 0.0, 0.5, 0.065], ["N", 0.1667, 0.8333, 0.065], ["N", 0.0, 0.0, 0.065], ["N", 0.1667, 0.3333, 0.065], ["N", 0.3333, 0.6667, 0.065], ["N", 0.3333, 0.1667, 0.065], ["N", 0.5, 0.5, 0.065], ["N", 0.6667, 0.8333, 0.065], ["N", 0.5, 0.0, 0.065], ["N", 0.6667, 0.3333, 0.065], ["N", 0.8333, 0.6667, 0.065], ["N", 0.8333, 0.1667, 0.065], ["Ga", 0.0, 0.5, 0.1043], ["Ga", 0.1667, 0.8333, 0.1043], ["Ga", 0.0, 0.0, 0.1043], ["Ga", 0.1667, 0.3333, 0.1043], ["Ga", 0.3333, 0.6667, 0.1043], ["Ga", 0.3333, 0.1667, 0.1043], ["Ga", 0.5, 0.5, 0.1043], ["Ga", 0.6667, 0.8333, 0.1043], ["Ga", 0.5, 0.0, 0.1043], ["Ga", 0.6667, 0.3333, 0.1043], ["Ga", 0.8333, 0.6667, 0.1043], ["Ga", 0.8333, 0.1667, 0.1043], ["N", 0.1667, 0.6667, 0.1172], ["N", 0.3333, 1.0, 0.1172], ["N", 0.1667, 0.1667, 0.1172], ["N", 0.3333, 0.5, 0.1172], ["N", 0.5, 0.8333, 0.1172], ["N", 0.5, 0.3333, 0.1172], ["N", 0.6667, 0.6667, 0.1172], ["N", 0.8333, 1.0, 0.1172], ["N", 0.6667, 0.1667, 0.1172], ["N", 0.8333, 0.5, 0.1172], ["N", 0.0, 0.8333, 0.1172], ["N", 1.0, 0.3333, 0.1172], ["Ga", 0.1667, 0.6667, 0.1565], ["Ga", 0.3333, 1.0, 0.1565], ["Ga", 0.1667, 0.1667, 0.1565], ["Ga", 0.3333, 0.5, 0.1565], ["Ga", 0.5, 0.8333, 0.1565], ["Ga", 0.5, 0.3333, 0.1565], ["Ga", 0.6667, 0.6667, 0.1565], ["Ga", 0.8333, 1.0, 0.1565], ["Ga", 0.6667, 0.1667, 0.1565], ["Ga", 0.8333, 0.5, 0.1565], ["Ga", 0.0, 0.8333, 0.1565], ["Ga", 1.0, 0.3333, 0.1565], ["N", 0.0, 0.5, 0.1693], ["N", 0.1667, 0.8333, 0.1693], ["N", 0.0, 0.0, 0.1693], ["N", 0.1667, 0.3333, 0.1693], ["N", 0.3333, 0.6667, 0.1693], ["N", 0.3333, 0.1667, 0.1693], ["N", 0.5, 0.5, 0.1693], ["N", 0.6667, 0.8333, 0.1693], ["N", 0.5, 0.0, 0.1693], ["N", 0.6667, 0.3333, 0.1693], ["N", 0.8333, 0.6667, 0.1693], ["N", 0.8333, 0.1667, 0.1693], ["Ga", 0.0, 0.5, 0.2086], ["Ga", 0.1667, 0.8333, 0.2086], ["Ga", 0.0, 0.0, 0.2086], ["Ga", 0.1667, 0.3333, 0.2086], ["Ga", 0.3333, 0.6667, 0.2086], ["Ga", 0.3333, 0.1667, 0.2086], ["Ga", 0.5, 0.5, 0.2086], ["Ga", 0.6667, 0.8333, 0.2086], ["Ga", 0.5, 0.0, 0.2086], ["Ga", 0.6667, 0.3333, 0.2086], ["Ga", 0.8333, 0.6667, 0.2086], ["Ga", 0.8333, 0.1667, 0.2086], ["N", 0.1667, 0.6667, 0.2215], ["N", 0.3333, 1.0, 0.2215], ["N", 0.1667, 0.1667, 0.2215], ["N", 0.3333, 0.5, 0.2215], ["N", 0.5, 0.8333, 0.2215], ["N", 0.5, 0.3333, 0.2215], ["N", 0.6667, 0.6667, 0.2215], ["N", 0.8333, 1.0, 0.2215], ["N", 0.6667, 0.1667, 0.2215], ["N", 0.8333, 0.5, 0.2215], ["N", 0.0, 0.8333, 0.2215], ["N", 1.0, 0.3333, 0.2215], ["H", 0.3333, 1.0, 0.242], ["H", 0.1667, 0.1667, 0.242], ["H", 0.3333, 0.5, 0.242], ["H", 0.5, 0.8333, 0.242], ["H", 0.6667, 0.6667, 0.242], ["H", 0.6667, 0.1667, 0.242], ["H", 0.8333, 0.5, 0.242], ["H", 0.0, 0.8333, 0.242], ["H", 1.0, 0.3333, 0.242], ["Si", 0.3206, 0.4955, 0.9536], ["Si", 0.7324, 0.1752, 0.8604], ["O", 0.3922, 0.8379, 0.7769], ["O", 0.3859, 0.5121, 0.6416], ["O", 0.0395, 0.6715, 0.9214], ["O", 0.5172, 0.1442, 0.681], ["O", 0.1375, 0.6453, 0.7691], ["O", 0.9303, 0.3749, 0.7654], ["O", 0.606, 0.2499, 0.9602], ["O", 0.7537, 0.5124, 0.8529], ["Si", 0.3973, 0.1618, 0.732], ["Si", 0.5403, 0.0947, 0.9465], ["O", 0.1882, 0.8785, 0.7975], ["Sr", 0.2874, 0.1873, 0.8716], ["O", 0.3644, 0.4591, 0.7669], ["O", 0.7761, 0.2769, 0.7024], ["Sr", 0.2468, 0.6575, 0.905], ["O", 0.9009, 0.8091, 0.93], ["O", 0.6595, 0.1551, 0.6391], ["O", 0.7415, 0.5126, 0.9036], ["O", 0.0728, 0.5155, 0.7235], ["Si", 0.1946, 0.2172, 0.7026], ["O", 0.1854, 0.356, 0.9658], ["O", 0.7384, 0.4991, 0.8004], ["O", 0.8923, 0.5827, 0.7481], ["O", 0.33, 0.1684, 0.5991], ["O", 0.6841, 0.2734, 0.8778], ["Sr", 0.6255, 0.8483, 0.6874], ["O", 0.2812, 0.1363, 0.7094], ["O", 0.82, 0.9912, 0.921], ["O", 0.9774, 0.025, 0.9629], ["Si", 0.0058, 0.5247, 0.7514], ["O", 0.0169, 0.6808, 0.6435], ["O", 0.3938, 0.0201, 0.7405], ["O", 0.5018, 0.8565, 0.7302], ["O", 0.6433, 0.2995, 0.5985], ["O", 0.8339, 0.615, 0.6012], ["Si", 0.6703, 0.9746, 0.9086], ["O", 0.159, 0.0476, 0.6396], ["O", 0.1478, 0.4947, 0.8547], ["Sr", 0.0236, 0.9474, 0.7945], ["Sr", 0.9499, 0.5088, 0.6818], ["O", 0.3959, 0.0453, 0.9294], ["O", 0.1849, 0.2847, 0.7321], ["O", 0.1171, 0.2517, 0.8743], ["O", 0.8444, 0.2257, 0.5999], ["Sr", 0.8398, 0.3929, 0.9288], ["O", 0.1386, 0.1957, 0.7834], ["O", 0.2935, 0.1522, 0.9635], ["Si", 0.8394, 0.588, 0.8245], ["O", 0.8312, 0.0047, 0.646], ["O", 0.2833, 0.345, 0.6816], ["O", 0.8825, 0.3315, 0.9734], ["Si", 0.3048, 0.4962, 0.671], ["O", 0.4844, 0.9022, 0.6611], ["O", 0.6525, 0.1147, 0.8328], ["Sr", 0.5726, 0.5933, 0.917], ["O", 0.9597, 0.8606, 0.7483], ["Sr", 0.6031, 0.9072, 0.8044], ["Si", 0.6403, 0.288, 0.6953], ["Si", 0.2339, 0.7694, 0.7903], ["O", 0.5044, 0.3762, 0.8787], ["O", 0.9041, 0.6421, 0.967], ["Si", 0.351, 0.5038, 0.6097], ["O", 0.9309, 0.9559, 0.6017], ["O", 0.623, 0.066, 0.7688], ["O", 0.3172, 0.4835, 0.9214], ["Si", 0.8969, 0.7114, 0.7311], ["Sr", 0.2671, 0.7432, 0.6358], ["O", 0.7974, 0.9574, 0.726], ["Sr", 0.7519, 0.2822, 0.7956], ["Sr", 0.0553, 0.2036, 0.6402], ["O", 0.7101, 0.8139, 0.9627], ["O", 0.4853, 0.5002, 0.5975], ["O", 0.3834, 0.0242, 0.635], ["O", 0.0195, 0.3878, 0.9013], ["O", 0.5046, 0.9714, 0.9673], ["Si", 0.8482, 0.9091, 0.9454], ["Si", 0.2601, 0.0345, 0.6187], ["O", 0.3454, 0.6423, 0.5997], ["Sr", 0.9157, 0.2109, 0.7277], ["Si", 0.1285, 0.6207, 0.8408], ["Si", 0.7471, 0.2701, 0.6168], ["O", 0.7124, 0.0448, 0.8791], ["O", 0.0431, 0.1245, 0.6904], ["Si", 0.2529, 0.0394, 0.9402], ["O", 0.4081, 0.6165, 0.6909], ["O", 0.0478, 0.5674, 0.5984], ["Si", 0.9979, 0.7471, 0.9434], ["O", 0.4698, 0.5089, 0.9634], ["O", 0.8993, 0.2713, 0.8542], ["Sr", 0.6276, 0.5027, 0.637], ["O", 0.146, 0.8803, 0.9569], ["O", 0.2037, 0.3654, 0.6009], ["O", 0.5561, 0.2855, 0.7241], ["O", 0.2491, 0.6921, 0.8178], ["Si", 0.0466, 0.3487, 0.8711], ["O", 0.178, 0.0594, 0.9144], ["O", 0.733, 0.6909, 0.7346], ["O", 0.1609, 0.4896, 0.6627], ["Sr", 0.9763, 0.8781, 0.6661], ["Si", 0.513, 0.055, 0.6547], ["Sr", 0.9458, 0.7278, 0.8791], ["Si", 0.6639, 0.4132, 0.8777], ["Si", 0.488, 0.9542, 0.7518], ["O", 0.6809, 0.4276, 0.6791], ["Si", 0.94, 0.5814, 0.6183], ["O", 0.3674, 0.2325, 0.7582], ["O", 0.9736, 0.5573, 0.8267], ["O", 0.6611, 0.8631, 0.6013], ["Sr", 0.0837, 0.2225, 0.9246], ["Sr", 0.5943, 0.4766, 0.7609], ["O", 0.5503, 0.8151, 0.9085], ["Si", 0.7886, 0.8915, 0.6221], ["O", 0.3117, 0.6328, 0.9628], ["O", 0.6553, 0.0959, 0.9257], ["O", 0.1493, 0.7228, 0.8657], ["O", 0.8959, 0.7507, 0.8302], ["Si", 0.8012, 0.8563, 0.7477], ["O", 0.7616, 0.8628, 0.7784], ["O", 0.1978, 0.8862, 0.601], ["O", 0.8438, 0.422, 0.6321], ["Si", 0.2558, 0.294, 0.7628], ["O", 0.7522, 0.7513, 0.6394], ["O", 0.953, 0.7215, 0.7019], ["Sr", 0.3203, 0.6118, 0.7358]]}, "definitions": "The barrier for holes is the channel's valence edge less the insulator's, and that for electrons is the insulator's conduction edge less the channel's. By our own rule, the glass's valence edge passes over one filled level for every 20 anions, which in oxides usually puts it 0.2 to 0.7 eV under the highest, and with nitrogen can put it further. Its conduction edge passes over up to as many empty levels that are spread over fewer than ten atoms.", "run_times": ["r²SCAN and HSE06 on the channel's crystal (4 atoms): 11 s on 16 vCPUs (Intel Xeon).", "melt, quench and vibrations of the glass with PET-MAD, 6 runs (112 atoms): 1,061 to 1,990 s each on 4 vCPUs (AMD EPYC, Intel Xeon).", "r²SCAN relaxation of the glass in the DFT code, 6 runs (112 atoms): 178 to 519 s each on 16 vCPUs (AMD EPYC, Intel Xeon).", "levels of the glass in the DFT code, once with HSE06 and twice with dielectric-dependent PBE0, 6 runs (112 atoms): 252 to 807 s each on 16 vCPUs (AMD EPYC).", "melt and quench of the insulator on the channel with PET-MAD, 10 runs (294 atoms): 1,393 to 2,003 s each on 16 vCPUs (AMD EPYC).", "r²SCAN relaxation of the stack in the DFT code, 10 runs (384 atoms): 543 to 762 s each on 16 vCPUs (AMD EPYC, Intel Xeon)."]}